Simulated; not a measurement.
{"formula": "LiFeF5", "space_group": "C2/c", "property": "refractive index and optical absorption", "method": {"name": "r²SCAN+U by independent particles, moved to HSE06's gap, without excitons, local fields, phonons or spin–orbit coupling", "program": "dft", "known_error": "We have no test on magnets, and in our tests on 54 other crystals with direct gaps over 1.2 eV, it missed the refractive index measured below the gap by 3% on average."}, "notes": ["In a magnet one shift for all transitions is crude, and those within an ion's own shell, which colour many such crystals, are missing.", "The onsets share the error of HSE06's gap. In our tests on 44 magnetic insulators of 3d metals, HSE06 missed the measured gap, mostly an edge of absorption, by 0.7 eV on average, and was usually too wide.", "The remaining notes are on the crystal's structure and ground state.", "In our tests on five chlorides and bromides, the gap in r²SCAN with a U was up to 1.5 eV too narrow. We have tested no fluoride, whose gap may be several eV too narrow.", "r²SCAN+U can choose the wrong magnetic order, or give one to a crystal that really has none."], "caution": "Some of these results are doubtful; see the notes after them.", "structure": {"cell": {"a": 8.399, "b": 5.808, "c": 7.575, "beta": 118.56}, "sites": [["Li", "4e", 0, 0.4746, 0.25], ["Fe", "4a", 0, 0, 0], ["F", "4e", 0, 0.1149, 0.25], ["F", "8f", 0.0381, 0.2891, 0.9547], ["F", "8f", 0.2354, 0.048, 0.6378]], "relaxed_in": "r²SCAN+U (U = 2.5 eV on Fe)", "starting_structure": "a calculated one from the Materials Project"}, "values": {"refractive_index_at_long_wavelengths": 1.69, "electronic_permittivity": 2.85, "refractive_index_at_589_nm": 1.74, "refractive_index_at_589_nm_by_polarisation": {"along c": 1.58, "along b": 1.81, "perpendicular to the bc plane": 1.83}, "birefringence_at_long_wavelengths": 0.221, "birefringence_at_589_nm": 0.253, "abbe_number": 17, "onset_of_direct_absorption_at_1_per_μm_eV": 3.39, "onset_above_band_gap_eV": 0.2, "onset_of_direct_absorption_at_10_per_μm_eV": 4.23, "direct_absorption_at_589_nm_per_μm": 0, "efficiency_of_an_ideal_solar_cell_0.5_μm_thick_by_direct_absorption_percent": 1.3}, "ground_state": {"method": "r²SCAN+U", "program": "dft", "energy_above_hull_meV_per_atom": 13, "magnetic_order": "antiferromagnetic"}, "notes_on_the_results": {"notes": ["Every transition is moved up by 1.51 eV, which makes the least direct gap 3.24 eV, as in HSE06. The band gap in HSE06 is 3.19 eV, and without phonons nothing is absorbed between the two.", "The transition across r²SCAN+U's least direct gap is forbidden or nearly so: its Kane energy 2|p|²/m is under 0.01 eV. The first transition at that point whose mean Kane energy is 1 eV or more lies 2.48 eV higher.", "Some polarisation reaches 1 per μm at 3.35 eV, but from 3.62 to 3.80 eV none does, and only at 3.94 eV do they all. The first polarisation lies along b and the last nearly perpendicular to the ab plane, 90° apart. In between, the strongest absorption falls back to 0.31 per μm, at 3.69 eV.", "Up to 10 eV, the mean ε₂, smoothed by 0.1 eV, has peaks of 1.8 at 4.8 eV, 6.5 at 5.8 eV and 2.4 at 9.0 eV.", "Sunlight (AM1.5G) offers 1.1 mA/cm² above the band gap of 3.19 eV, of which a film 500 nm thick on a mirror, with no reflection at its front, absorbs 0.5 by direct transitions. With only the radiative loss of a perfect absorber with that gap, a film's efficiency would be 1.3%.", "A weaker band lies below the main absorption, and the onset at 1 per μm may be either's."]}, "run_times": {"this_property": ["HSE06 single point with band energies (28 atoms, 24 k-points, bands at 5 k-points, spin-polarised): 55 s on 16 vCPUs (Intel Xeon).", "r²SCAN+U single point with independent-particle optics (28 atoms, 120 k-points, 60-point k-mesh for the optics, 203 bands, k·p interpolation between the k-points, spin-polarised): 84 s on 16 vCPUs (Intel Xeon).", "r²SCAN+U single point with independent-particle optics (28 atoms, 120 k-points, 1 k-point for the optics, 58 empty bands, spin-polarised): 68 s on 16 vCPUs (Intel Xeon).", "Together these used 55 vCPU-minutes."]}}